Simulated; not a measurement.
{"formula": "Hg3CdTe4", "space_group": "Pmn2_1", "property": "dielectric response", "method": {"name": "r²SCAN perturbation theory for the field, and r²SCAN+rVV10 finite displacements for the vibrations, at 0 K", "program": "dft", "known_error": "In our tests against measurements, in r²SCAN, electronic permittivities were typically 5% off (81 crystals)."}, "notes": ["HSE06, or a U, can also open a gap in a crystal that is really a metal, and an insulator's response then doesn't apply to it.", "The remaining notes are on the crystal's structure and ground state.", "The ground state's two gaps alone don't show whether spin–orbit coupling has inverted the bands."], "caution": "The crystal's structure or ground state is in some doubt; see the notes after the results.", "structure": {"cell": {"a": 9.207, "b": 7.975, "c": 7.572}, "sites": [["Hg", "2a", 0, 0.1663, 0], ["Hg", "4b", 0.25, 0.3329, 0.4989], ["Cd", "2a", 0, 0.8333, 0.5008], ["Te", "2a", 0, 0.1663, 0.626], ["Te", "2a", 0, 0.8331, 0.1271], ["Te", "4b", 0.2499, 0.6665, 0.6253]], "relaxed_in": "r²SCAN+rVV10", "starting_structure": "a calculated one from the Alexandria database"}, "values": {"static_permittivity": null, "electronic_permittivity": null, "ionic_permittivity": null, "refractive_index": null, "principal_refractive_indices": null, "birefringence": null, "reflectance_below_the_gap": null, "electronic_polarisability_Å3_per_formula_unit": null, "static_permittivity_tensor": null, "electronic_permittivity_tensor": null, "born_charges_e": null, "infrared_active_frequencies_cm-1": null, "permittivity_that_each_adds": null, "other_optical_frequencies_cm-1": null, "highest_polar_longitudinal_frequency_cm-1": null}, "ground_state": {"method": "r²SCAN+rVV10", "program": "dft", "energy_above_hull_meV_per_atom": 10, "magnetic_order": "none"}, "notes_on_the_results": {"notes": ["No permittivity is given. In r²SCAN+rVV10 the crystal has no gap, so it screens a steady field completely.", "The crystal has no gap in r²SCAN+rVV10, and a separate run found one of 0.38 eV in HSE06. Band gap in HSE06, with spin–orbit coupling: 0.08 eV, against 0.38 eV without it.", "The remaining notes are on the crystal's structure and ground state.", "Another structure of this formula, one from the Materials Project in space group P-43m, lies 6 meV per atom below the crystal.", "The ground state's bands, in r²SCAN+rVV10, touch or overlap only slightly, and that functional can close a real gap."]}}